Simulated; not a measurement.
{"formula": "Ti2AuZn", "space_group": "P4/mmm", "property": "Mössbauer parameters", "of": {"nucleus": "197Au"}, "method": {"name": "r²SCAN", "program": "dft", "known_error": "Those of linear gold(I) were 11 to 38% too small, and those of square-planar gold(III) up to 1.9 mm/s off, most of all where the measured one is near zero. These runs use the DFT code's usual PAW data, as the ground state did."}, "notes": ["The hyperfine field rests on the calculated magnetic order, leaves out its orbital and dipolar parts, which can be as large, and isn't given as a value. It has hardly been tested at this nucleus, and may be several times off.", "Spin–orbit coupling is left out, which can move the gradients at and beside Au. In our tests it moved some heavy elements' by next to nothing, and Bi's in Bi₂Se₃ by over half.", "The gradients are those of the magnetic state, whose order, uneven filling of the orbitals or slight distortion can give a site a gradient or an asymmetry that the structure's symmetry forbids.", "The line was fitted to shifts from −1.47 to +2.45 mm/s, so one outside that range may be further off.", "The remaining notes are on the crystal's structure and ground state.", "r²SCAN can give a metal moments that are too large, or that the real one lacks, and can choose the wrong order."], "values": {"sites": {"Au": {"isomer_shift_mm_per_s": null, "quadrupole_splitting_mm_per_s": -2.64, "Vzz_1e21_V_per_m2": -24.9, "asymmetry": 0, "Vzz_axis": "along c", "contact_hyperfine_field_T": null}}}, "structure": {"cell": {"a": 4.012, "c": 4}, "sites": [["Ti", "2e", 0, 0.5, 0.5], ["Au", "1a", 0, 0, 0], ["Zn", "1c", 0.5, 0.5, 0]], "relaxed_in": "r²SCAN", "starting_structure": "a calculated one from the Alexandria database"}, "ground_state": {"method": "r²SCAN", "program": "dft", "energy_above_hull_meV_per_atom": 4, "magnetic_order": "antiferromagnetic"}, "notes_on_the_results": {"notes": ["The parameters are for atoms at rest. Velocities are for the γ ray of 77.3 keV. The splitting has the sign of eQVzz, for the ground level's tabulated quadrupole moment Q of +547 mb (Stone, IAEA, INDC(NDS)-0833, 2021).", "At Au the isomer shift comes out as +5.15 mm/s.", "At Au the calculation gives a contact hyperfine field of zero.", "By Löwdin's projections in the DFT code, Au's d orbitals hold 9.56 electrons, and dxy + dx²−y² − (dxz + dyz)/2 − dz² is +0.05, with z along the axis of Vzz. These counts move charge from anions to cations, so they compare only between sites with like neighbours, and to about 0.03 electron. A positive imbalance makes Vzz more positive, but uneven p orbitals, which aren't counted, often outweigh it.", "The isomer shift is against a source in Pt, from the density at the nucleus by a straight line that is fitted to the measured shifts of 12 sites. It misses those by nearly a fifth of their range, so the shift isn't given as a value."]}, "run_times": {"this_property": ["r²SCAN single point with electric field gradients (8 atoms, 3,072 k-points, spin-polarised): 45 s on 16 vCPUs (Intel Xeon).", "r²SCAN single point with electric field gradients on a coarser k-mesh as a check (8 atoms, 1,440 k-points, spin-polarised): 69 s on 4 vCPUs (Intel Xeon).", "r²SCAN single point (8 atoms, 1,728 k-points, spin-polarised): 23 s on 16 vCPUs (AMD EPYC).", "Together these used 23 vCPU-minutes."]}}